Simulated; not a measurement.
{"formula": "Pd2Au3Sn8", "space_group": "P2/m", "property": "Mössbauer parameters", "of": {"nucleus": "119Sn"}, "method": {"name": "r²SCAN", "program": "dft", "known_error": "In our tests its isomer shifts missed 27 measured ones by 0.12 mm/s on average, and its splittings were typically a quarter off, and too large for tin(II)."}, "notes": ["The parameters are for atoms at rest. Velocities are for the γ ray of 23.87 keV. The splitting has the sign of eQVzz, for the excited level's tabulated quadrupole moment Q of −132 mb (Stone, IAEA, INDC(NDS)-0833, 2021). A site's number counts its element's sites in the structure's order.", "The isomer shift is against CaSnO₃ or SnO₂, from the density at the nucleus by a straight line that is fitted to the measured shifts of 27 sites. How well it ranks similar crystals hasn't been tested.", "Spin–orbit coupling is left out, which can move the gradients at and beside Au and Sn. In our tests it moved some heavy elements' by next to nothing, and Bi's in Bi₂Se₃ by over half.", "The remaining notes are on the crystal's structure and ground state.", "r²SCAN puts grey tin, the reference for Sn, about 0.1 eV per atom too far below white tin, the metal (against the real difference in Mehl et al., arXiv:2010.07168). So a metal's formation energy can be about 0.1 eV too high for each Sn atom, as our fit to measured intermetallics also finds, with a wide scatter. That changes its energy above the hull only where elemental Sn is a competing phase."], "values": {"sites": {"Sn1": {"isomer_shift_mm_per_s": 2.34, "quadrupole_splitting_mm_per_s": 0.73, "Vzz_1e21_V_per_m2": -8.74, "asymmetry": 0.15, "Vzz_axis": "towards a neighbouring Pd"}, "Sn2": {"isomer_shift_mm_per_s": 2.32, "quadrupole_splitting_mm_per_s": 0.79, "Vzz_1e21_V_per_m2": -8.92, "asymmetry": 0.62, "Vzz_axis": "along a"}, "Sn3": {"isomer_shift_mm_per_s": 2.2, "quadrupole_splitting_mm_per_s": -0.83, "Vzz_1e21_V_per_m2": 9.81, "asymmetry": 0.34, "Vzz_axis": "at 83° to its shortest bond (to Au)"}, "Sn4": {"isomer_shift_mm_per_s": 2.26, "quadrupole_splitting_mm_per_s": 0.43, "Vzz_1e21_V_per_m2": -4.95, "asymmetry": 0.58, "Vzz_axis": "at 49° to its shortest bond (to Pd)"}}, "mean_isomer_shift_mm_per_s": 2.28}, "structure": {"cell": {"a": 8.878, "b": 4, "c": 8.891, "beta": 102.26}, "sites": [["Pd", "2m", 0.2521, 0, 0.2549], ["Au", "1a", 0, 0, 0], ["Au", "2n", 0.2512, 0.5, 0.7383], ["Sn", "2m", 0.0291, 0, 0.6723], ["Sn", "2m", 0.4708, 0, 0.8256], ["Sn", "2n", 0.2232, 0.5, 0.0393], ["Sn", "2n", 0.3314, 0.5, 0.4567]], "relaxed_in": "r²SCAN", "starting_structure": "a calculated one from the Alexandria database"}, "ground_state": {"method": "r²SCAN", "program": "dft", "energy_above_hull_meV_per_atom": 31, "magnetic_order": "none"}, "notes_on_the_results": {"notes": ["By Löwdin's projections, Sn1's valence shell holds 1.63 s and 2.54 p electrons, of which the p orbital along the axis of Vzz holds 0.90 electrons, and the two across it 0.82 each on average; Sn2's valence shell holds 1.61 s and 2.53 p electrons, of which the p orbital along the axis of Vzz holds 0.91 electrons, and the two across it 0.81 each on average; Sn3's valence shell holds 1.60 s and 2.60 p electrons, of which the p orbital along the axis of Vzz holds 0.80 electrons, and the two across it 0.90 each on average. These counts move charge from anions to cations, so they compare only between sites with like neighbours, and to about 0.03 electron. In our tests an imbalance of under 0.2 electron followed the gradient poorly. In a few test crystals an s electron was worth about +3.6 mm/s of shift, and a p electron −0.4."]}, "run_times": {"this_property": ["r²SCAN single point with electric field gradients, 2 runs (13 atoms): 10 s (294 k-points) and 24 s (576 k-points) on 16 vCPUs (AMD EPYC).", "r²SCAN single point (13 atoms, 294 k-points): 21 s on 16 vCPUs (AMD EPYC).", "Together these used 15 vCPU-minutes."]}}